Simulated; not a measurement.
{"formula": "Ba2In7Sn", "space_group": "P-4m2", "property": "electric field gradients and quadrupole couplings", "method": {"name": "r²SCAN", "program": "dft", "known_error": "In our tests on 74 crystals, 83 quadrupole couplings of various elements lay typically 10% from the measured ones, and within 25% four times in five, though small ones can be far off."}, "notes": ["The gradients are for atoms at rest. Vzz is the tensor's principal value of largest size. A coupling is the size of eQVzz/h, for the isotope's tabulated quadrupole moment Q (Stone, IAEA, INDC(NDS)-0833, 2021). A site's number counts its element's sites in the structure's order.", "Spin–orbit coupling is left out, which can move the gradients at and beside In and Sn. In our tests it moved some heavy elements' by next to nothing, and Bi's in Bi₂Se₃ by over half.", "The remaining notes are on the crystal's structure and ground state.", "r²SCAN puts grey tin, the reference for Sn, about 0.1 eV per atom too far below white tin, the metal (against the real difference in Mehl et al., arXiv:2010.07168). So a metal's formation energy can be about 0.1 eV too high for each Sn atom, as our fit to measured intermetallics also finds, with a wide scatter. That changes its energy above the hull only where elemental Sn is a competing phase."], "caution": "Some of these results are doubtful; see the notes after them.", "values": {"sites": {"Ba": {"Vzz_1e21_V_per_m2": 1.93, "asymmetry": 0.43, "isotope": "137Ba", "quadrupole_coupling_size_MHz": 11.0, "highest_NQR_line_MHz": 5.66}, "In1": {"Vzz_1e21_V_per_m2": -9.11, "asymmetry": 0.0, "Vzz_axis": "along c", "isotope": "115In", "quadrupole_coupling_size_MHz": 170, "highest_NQR_line_MHz": 28.3}, "In2": {"Vzz_1e21_V_per_m2": -9.82, "asymmetry": 0.0, "Vzz_axis": "along c", "isotope": "115In", "quadrupole_coupling_size_MHz": 183, "highest_NQR_line_MHz": 30.5}, "In3": {"Vzz_1e21_V_per_m2": -9.75, "asymmetry": 0.0, "Vzz_axis": "along c", "isotope": "115In", "quadrupole_coupling_size_MHz": 182, "highest_NQR_line_MHz": 30.3}, "In4": {"Vzz_1e21_V_per_m2": 5.57, "asymmetry": 0.54, "Vzz_axis": "at right angles to c", "isotope": "115In", "quadrupole_coupling_size_MHz": 104, "highest_NQR_line_MHz": 16.9}, "In5": {"Vzz_1e21_V_per_m2": -1.8, "asymmetry": 0.01, "Vzz_axis": "along c (towards a neighbouring In)", "isotope": "115In", "quadrupole_coupling_size_MHz": 33.6, "highest_NQR_line_MHz": 5.6}, "Sn": {"Vzz_1e21_V_per_m2": -14.0, "asymmetry": 0.0}}}, "structure": {"cell": {"a": 5.098, "c": 11.829}, "sites": [["Ba", "2g", 0, 0.5, 0.2504], ["In", "1a", 0, 0, 0], ["In", "1b", 0.5, 0.5, 0], ["In", "1c", 0.5, 0.5, 0.5], ["In", "2g", 0, 0.5, 0.6306], ["In", "2g", 0, 0.5, 0.8701], ["Sn", "1d", 0, 0, 0.5]], "relaxed_in": "r²SCAN", "starting_structure": "a calculated one from the Alexandria database"}, "ground_state": {"method": "r²SCAN", "program": "dft", "energy_above_hull_meV_per_atom": 7, "magnetic_order": "none"}, "notes_on_the_results": {"notes": ["By Löwdin's projections, In1's p orbital along the axis of Vzz holds 0.75 electrons, and the two across it 0.60 each on average; In2's p orbital along the axis of Vzz holds 0.75 electrons, and the two across it 0.59 each on average; In3's p orbital along the axis of Vzz holds 0.75 electrons, and the two across it 0.60 each on average. These counts move charge from anions to cations, so they compare only between sites with like neighbours, and to about 0.03 electron. In our tests an imbalance of under 0.2 electron followed the gradient poorly.", "At Ba and Sn, a coarser mesh of k-points may change the gradient by up to a quarter, or by 0.04 × 10²¹ V/m² where it is small."]}, "run_times": {"this_property": ["r²SCAN single point with electric field gradients, 2 runs (10 atoms): 17 s (600 k-points) and 35 s (1,280 k-points) on 16 vCPUs (AMD EPYC).", "r²SCAN single point (10 atoms, 294 k-points): 38 s on 4 vCPUs (AMD EPYC).", "Together these used 16 vCPU-minutes."]}}